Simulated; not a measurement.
{"formula": "SrCO3", "space_group": "Pnma", "property": "relaxed structure and ground state", "method": {"name": "MS2", "program": "VASP 6.6.1", "in_general": "The crystal is relaxed with density functional theory in VASP, a plane-wave PAW code, using MS2, a meta-GGA functional, with spin. DFT starts from a learned potential's guess (PET-MAD or PET-OMat) where that lies near the starting structure, and from the starting structure too where the guess goes far. A few collinear magnetic orders are tried wherever a moment survives, and the relaxation keeps the starting symmetry unless such an order lowers it. All this is at 0 K, for perfectly ordered crystals, without zero-point energy, spin–orbit coupling, a Hubbard U or long-range dispersion forces. VASP gives the energies, forces and stresses, and our own optimiser moves the atoms and the cell, with the stress corrected for the finite cutoff. In our tests, runs on one structure settled in states up to 0.17 eV per atom apart, and volumes were up to 8% too small."}, "values": {"volume_Å3_per_atom": 12.93, "density_g_per_cm3": 3.79, "formation_energy_eV_per_atom": -2.317, "band_gap_eV": 5.05, "least_direct_gap_eV": 5.06, "magnetic_order": "none"}, "structure": {"cell": {"a": 6.007, "b": 5.106, "c": 8.433}, "sites": [["Sr", "4c", 0.2437, 0.25, 0.0834], ["C", "4c", 0.0863, 0.25, 0.7416], ["O", "4c", 0.0959, 0.25, 0.5893], ["O", "8d", 0.0872, 0.0316, 0.8183]], "relaxed_in": "MS2", "starting_structure": "a measured one from the Crystallography Open Database", "before_relaxation": {"space_group": "Pnma", "cell": {"a": 6.02, "b": 5.093, "c": 8.376}, "sites": [["Sr", "4c", 0.2417, 0.25, 0.0841], ["C", "4c", 0.08, 0.25, 0.742], ["O", "4c", 0.095, 0.25, 0.587], ["O", "8d", 0.088, 0.031, 0.819]]}}, "measured": ["Measured at an unlisted temperature: a = 6.020 Å, b = 5.093 Å and c = 8.376 Å (Pannhorst and Löhn, Zeitschrift für Kristallographie 131, 455, 1970; COD 9008198). The relaxed volume is 0.7% larger. In the measured cell, the relaxed fractional coordinates put every atom within 0.04 Å of its measured place."], "notes_on_the_results": {"notes": ["Relaxed SrCO₃: space group Pnma, 20 atoms in the primitive cell, 12.93 Å³ per atom, 3.79 g/cm³", "Neighbours: Sr has 9 O at 2.57 to 2.73 Å. C has 3 O at 1.29 Å. O1 has 1 C at 1.29 Å and 3 Sr (1 at 2.57 and 2 at 2.73 Å). O2 has 1 C at 1.29 Å and 3 Sr (1 at 2.59, 1 at 2.65 and 1 at 2.67 Å). The shortest Sr–C distance is 3.03 Å.", "Formation energy: −2.317 eV per atom, from fcc Sr (space group Fm-3m), graphite (space group P6_3/mmc) and O₂ molecules.", "Magnetism: no moments survive from a start with parallel spins.", "Band gap (MS2): 5.05 eV, indirect, from the zone-boundary point k = (0.5, 0, 0) to Γ. The least direct gap is 5.06 eV, at Γ. Here k is in the reciprocal axes of the conventional cell."]}, "run_times": {"this_calculation": ["VASP, MS2 single point, 2 runs (20 atoms): 5.5 min (24 k-points, spin-polarised, light settings) and 6.0 min (90 k-points) on 4 vCPUs (AMD EPYC).", "The learned potential PET-OMat, finite-difference Hessian to precondition DFT's relaxation (20 atoms): 14 s on 4 vCPUs (Intel Xeon).", "VASP, MS2 relaxation (20 atoms, 24 k-points, 3 steps): 4.7 min on 16 vCPUs (AMD EPYC).", "VASP, MS2 single point with band energies (20 atoms, 36 k-points, bands at 86 k-points): 7.9 min on 16 vCPUs (AMD EPYC).", "Together these used 4.2 vCPU-hours."]}}